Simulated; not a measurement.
{"formula": "Ni3RhTe8", "space_group": "C2/m", "property": "plasma frequency and Fermi velocity", "method": {"name": "r²SCAN+rVV10", "program": "The DFT code and BoltzTraP2 26.3.1", "known_error": "In our tests on 28 metals, its plasma frequencies missed the measured ones by 13% in the median and were mostly too high, most of all in the magnets Fe and FeSn, at 1.7 and 2.6 times the measured."}, "notes": ["BoltzTraP2 interpolated the bands from 4357 irreducible k-points. The sums over the Fermi surface are at 300 K, without spin–orbit coupling. The plasma frequency is Drude's, unscreened. All electrons are taken to have one mean free path λ, which isn't calculated. Correlations that make electrons heavier are left out."], "values": {"plasma_frequency_eV": 3.56, "rms_fermi_velocity_1e5_m_per_s": 5.08, "resistivity_times_mean_free_path_1e-16_ohm_m2": 22.0, "lowest_plasma_frequency_eV": 3.14, "highest_plasma_frequency_eV": 3.91, "resistivity_times_mean_free_path_along_best_axis_1e-16_ohm_m2": 19.5, "resistivity_times_mean_free_path_along_worst_axis_1e-16_ohm_m2": 25.7}, "structure": {"cell": {"a": 10.591, "b": 7.771, "c": 8.545, "beta": 128.03}, "sites": [["Ni", "2a", 0, 0, 0], ["Ni", "4f", 0.25, 0.25, 0.5], ["Rh", "2b", 0, 0.5, 0], ["Te", "4i", 0.0475, 0, 0.334], ["Te", "4i", 0.4517, 0, 0.6599], ["Te", "8j", 0.2088, 0.2462, 0.1672]], "relaxed_in": "r²SCAN+rVV10", "starting_structure": "a calculated one from the Alexandria database"}, "ground_state": {"method": "r²SCAN+rVV10", "program": "dft", "energy_above_hull_meV_per_atom": 2, "magnetic_order": "none"}, "notes_on_the_results": {"notes": ["The plasma frequency is 3.91 eV along b, 3.60 at 2° from the normal to the ab plane and 3.14 at 2° from a, with a root mean square of 3.56. On their own k-mesh, these sums have 0.43 states per eV and atom at the Fermi level.", "The resistivity times λ is 19.5 × 10⁻¹⁶ Ω m² along b, 21.5 at 10° from the normal to the ab plane and 25.7 at 10° from a, with a harmonic mean of 22.0."]}, "run_times": {"this_property": ["r²SCAN+rVV10 single point with band energies, 14 runs (12 atoms, 175 k-points): from 17 s (bands at 88 k-points) to 54 s (bands at 871 k-points) on 16 vCPUs (AMD EPYC), summing to 9.4 min.", "BoltzTraP2, band interpolation and Boltzmann transport, 4 runs (12 atoms, 9 bands): from 6 s (582 irreducible k-points) to 15 s (1,581 irreducible k-points) on 4 vCPUs (AMD EPYC), summing to 39 s.", "BoltzTraP2, band interpolation and Boltzmann transport (12 atoms, 9 bands, 4,357 irreducible k-points): 69 s on 32 vCPUs (AMD EPYC).", "Together these used 3.2 vCPU-hours."]}}